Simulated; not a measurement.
{"material": "amorphous SiO₂/largely crystalline HfO₂ with an oxide layer of 75% Ba and 25% Y", "family": "dipole layers between amorphous silica and largely crystalline hafnia", "design": {"dopant": "Ba", "codopant": "Y", "share": 25}, "added_cations_1e14_per_cm2": {"Ba": 5.44, "Y": 1.81}, "method": "Learned potentials made this structure. NEP89 quenched the two films, and PET-MAD relaxed them, and then, with every mass set to 25 u, melted the middle of the stack at 5000 K, held it at 3200 K for 4.5 ps, cooled it to 1400 K in 9 ps and then to 100 K, and relaxed it. r²SCAN at 500 eV (PAW, Γ point, dipole correction) then relaxed it for up to 12 steps, towards 0.12 eV/Å. Atoms tagged 0 stayed where the potentials put them, and those tagged 2 moved as one body. The undoped stacks' and crystalline oxides' values were calculated beforehand in the DFT code, with the same PAW files. A threshold shift is the vacuum step of a blank, which is the same stack with a layer of HfO₂, less this stack's.", "check_against_measurements": "This method missed its check: for six elements, differences between mean shifts were 0.32 V off, where 0.25 was allowed and predicting no change gives 0.44. That supports a large change's direction, and not its size. The other quantities are unchecked. No measured shift was compared for Ba. Measured with Y alone, in other stacks: −0.14 V for 0.1 nm of its oxide, and −0.22 V for 0.7 nm (Zheng et al., IEEE Transactions on Electron Devices, 2022).", "limits": "There is no silicon channel, gate metal or fixed charge, and the layer was put at the interface by hand. The potentials have no explicit long-range electrostatics. PET-MAD's energies favour large dipoles more than r²SCAN's do, so it probably exaggerates differences between layers. The slab's free faces can set its gap. The melt's height is fixed by an assumed volume for each oxide, which the added thickness mostly repeats.", "note": "This is one small glass. Its step scatters from glass to glass by 0.6 to 1.2 V, depending on the layer, so only the mean of many is a prediction. A state's shares are as the DFT code divides it among the atoms, and another division would give other shares.", "zero_of_the_shifts": "The blank only adds HfO₂ to HfO₂, which should shift nothing, yet its vacuum step lies 0.26 ± 0.05 V from that of the stack with no layer, for an unknown cause. So the zero of these shifts is unsure by about that much, and those from the blank were mostly more negative than the measured ones.", "threshold_shift_of_all_cells_V": {"mean": -1.22, "standard_error": 0.086, "cells": 128, "mean_from_the_stack_with_no_layer": -0.955}, "r2SCAN": {"vacuum_step_hafnia_less_silica_eV": 1.525, "slab_gap_eV": 2.521, "highest_filled_state_shares": {"O": 0.95, "Si": 0.0, "Hf": 0.05, "Y": 0.0, "Ba": 0.0}, "lowest_empty_state_shares": {"O": 0.65, "Si": 0.33, "Hf": 0.0, "Y": 0.01, "Ba": 0.01}, "threshold_shift_V": -3.084, "largest_force_left_eV_per_angstrom": 0.095, "dopants": {"Ba": {"effective_coordination_number": 5.52, "oxygen_bond_angstrom": 2.706, "share_of_its_oxygens_on_Si": 0.43, "share_of_its_oxygens_on_Hf": 0.54}, "Y": {"effective_coordination_number": 3.68, "oxygen_bond_angstrom": 2.156, "share_of_its_oxygens_on_Si": 0.62, "share_of_its_oxygens_on_Hf": 0.25}}, "Si_O_Si_bridges": 44, "oxygens_on_one_Si": 8, "O_O_bonds": 0}, "structure_from_the_learned_potentials": {"cell_angstrom": [10.5, 10.5, 29.0], "elements": "O O Si O O O O Si Si O O Si O O O Si O O Si Si Si O O Si O O O Si O O Si Si O O O O O Si Si O O O Si Si O O Si O O Si O O O O O O O O O Si O Si Si O O O O Si Si O O Si O Hf O Hf O Hf Hf O O Hf Hf O O O O Hf O O O O O O O Hf O Hf O Hf O Hf O O Hf O O Hf O O O Hf O Hf O O O O O Hf O O O Hf O O O O Hf Hf O Hf Hf Hf O O O Hf O O O O O Hf Y O O Y Ba O O Ba Ba O Ba O O Ba O Ba O", "tags": "01110100010100111001001000001100110001001010111011101010000110101111011111221112112122221122211211111212211122222222111112111212122112122221122211111111111111111", "positions_angstrom": [[2.293, 9.936, 6.989], [7.906, 3.323, 11.055], [5.039, 5.434, 13.312], [2.842, 5.523, 10.553], [10.026, 10.475, 7.194], [0.829, 9.97, 13.591], [7.614, 9.796, 5.885], [3.198, 8.731, 6.395], [0.568, 2.601, 8.462], [3.548, 9.855, 12.505], [9.346, 1.275, 5.097], [4.905, 0.17, 12.086], [1.461, 1.271, 8.47], [9.196, 4.045, 5.229], [6.315, 5.249, 10.316], [6.23, 6.666, 9.529], [10.054, 8.177, 11.217], [6.15, 9.936, 8.041], [1.002, 10.329, 7.888], [7.343, 4.772, 11.441], [3.392, 6.002, 7.271], [3.493, 7.612, 7.547], [6.566, 4.886, 12.859], [0.441, 7.893, 5.594], [5.853, 1.203, 6.079], [0.282, 7.858, 7.236], [1.754, 5.787, 7.337], [6.083, 5.442, 6.536], [7.701, 0.77, 9.959], [5.199, 0.142, 10.45], [0.398, 6.431, 8.046], [9.341, 2.633, 6.018], [7.452, 7.615, 10.19], [3.782, 3.165, 10.48], [2.081, 8.043, 5.322], [0.166, 2.857, 6.92], [4.703, 9.292, 5.913], [3.026, 4.245, 9.555], [6.062, 10.117, 6.424], [10.09, 9.16, 5.013], [4.077, 4.144, 13.063], [6.029, 2.026, 8.54], [3.607, 6.905, 10.979], [9.2, 10.286, 5.789], [0.917, 9.381, 9.252], [1.507, 3.75, 9.169], [0.883, 8.14, 10.264], [9.614, 5.577, 7.451], [9.342, 1.405, 11.866], [3.585, 2.885, 12.1], [9.766, 2.486, 9.442], [6.267, 6.156, 7.979], [2.324, 7.937, 11.002], [4.55, 5.86, 6.07], [4.699, 1.753, 12.469], [10.116, 6.56, 5.082], [7.469, 5.895, 5.763], [5.995, 3.833, 6.54], [8.076, 2.392, 6.998], [6.225, 0.561, 9.263], [8.312, 8.15, 12.904], [9.087, 5.544, 5.874], [8.676, 1.95, 10.532], [3.85, 4.76, 8.24], [3.133, 0.05, 14.968], [5.161, 5.917, 14.803], [4.781, 7.319, 9.915], [8.552, 7.476, 11.453], [6.465, 2.39, 7.022], [8.624, 5.815, 11.549], [0.528, 6.668, 9.594], [2.431, 9.683, 13.791], [8.073, 4.962, 18.216], [7.883, 0.945, 16.886], [4.655, 0.508, 21.977], [8.147, 1.77, 23.556], [4.672, 7.434, 18.14], [1.204, 5.952, 19.842], [3.06, 3.292, 18.675], [6.393, 2.921, 23.985], [4.651, 4.642, 18.257], [6.252, 8.723, 18.63], [9.893, 4.356, 22.454], [8.487, 0.891, 14.995], [4.654, 5.758, 21.972], [9.9, 0.48, 23.93], [1.144, 0.514, 21.973], [4.649, 7.018, 23.554], [5.052, 2.161, 18.807], [10.008, 7.082, 19.72], [9.903, 8.171, 23.983], [8.15, 8.486, 22.17], [4.652, 8.485, 22.165], [6.403, 4.568, 20.281], [10.06, 7.78, 16.184], [4.648, 1.77, 23.556], [6.196, 9.904, 20.219], [4.7, 5.95, 19.839], [8.066, 7.854, 18.348], [6.508, 3.506, 18.449], [9.382, 10.328, 17.463], [1.145, 1.771, 23.555], [2.968, 7.079, 20.153], [1.144, 3.238, 22.164], [1.146, 7.021, 23.55], [6.596, 9.961, 16.945], [1.277, 4.498, 18.451], [9.812, 3.477, 18.49], [6.404, 0.48, 23.928], [4.647, 3.232, 22.162], [2.897, 5.728, 23.916], [9.9, 9.608, 22.457], [8.143, 5.764, 21.973], [2.896, 4.351, 22.451], [8.145, 3.237, 22.166], [1.139, 5.761, 21.97], [8.123, 2.241, 18.61], [2.994, 4.584, 20.338], [6.358, 7.138, 20.066], [10.054, 8.51, 18.08], [4.362, 9.914, 18.27], [2.897, 8.168, 23.982], [2.79, 1.742, 19.908], [4.501, 0.586, 19.882], [9.851, 4.614, 20.276], [6.398, 5.729, 23.929], [2.851, 9.745, 20.353], [6.397, 8.17, 23.987], [2.929, 8.482, 18.705], [6.403, 9.604, 22.459], [8.155, 0.513, 21.975], [1.054, 0.419, 19.84], [8.178, 6.202, 19.838], [6.396, 4.355, 22.456], [6.723, 2.853, 16.518], [9.895, 2.922, 23.983], [2.897, 0.479, 23.924], [8.149, 7.018, 23.558], [2.896, 2.92, 23.981], [0.115, 5.683, 14.014], [10.08, 9.711, 20.253], [1.15, 8.488, 22.16], [9.894, 5.73, 23.926], [2.9, 9.604, 22.456], [8.388, 10.461, 13.154], [2.761, 2.926, 16.749], [1.456, 7.189, 18.089], [0.16, 7.81, 14.167], [0.84, 1.13, 16.081], [2.124, 2.553, 12.548], [0.458, 1.918, 18.721], [0.275, 4.062, 12.142], [1.78, 5.374, 16.077], [2.423, 8.098, 14.267], [8.249, 5.102, 15.57], [6.184, 10.208, 12.951], [4.427, 6.649, 12.361], [5.029, 8.51, 15.133], [1.396, 9.769, 18.149], [4.618, 2.161, 15.306], [9.962, 3.562, 16.527]]}, "structure_after_r2SCAN": {"cell_angstrom": [10.5, 10.5, 29.0], "elements": "O O Si O O O O Si Si O O Si O O O Si O O Si Si Si O O Si O O O Si O O Si Si O O O O O Si Si O O O Si Si O O Si O O Si O O O O O O O O O Si O Si Si O O O O Si Si O O Si O Hf O Hf O Hf Hf O O Hf Hf O O O O Hf O O O O O O O Hf O Hf O Hf O Hf O O Hf O O Hf O O O Hf O Hf O O O O O Hf O O O Hf O O O O Hf Hf O Hf Hf Hf O O O Hf O O O O O Hf Y O O Y Ba O O Ba Ba O Ba O O Ba O Ba O", "tags": "01110100010100111001001000001100110001001010111011101010000110101111011111221112112122221122211211111212211122222222111112111212122112122221122211111111111111111", "positions_angstrom": [[2.293, 9.936, 6.989], [7.845, 3.249, 10.962], [5.081, 5.376, 13.267], [2.835, 5.52, 10.532], [10.026, 10.475, 7.194], [0.954, 9.86, 13.306], [7.614, 9.796, 5.885], [3.198, 8.731, 6.395], [0.568, 2.601, 8.462], [3.687, 9.72, 12.359], [9.346, 1.275, 5.097], [4.988, 0.142, 12.04], [1.461, 1.271, 8.47], [9.196, 4.045, 5.229], [6.26, 5.21, 10.267], [6.186, 6.65, 9.531], [9.984, 8.187, 11.141], [6.15, 9.936, 8.041], [1.002, 10.329, 7.888], [7.323, 4.712, 11.352], [3.392, 6.002, 7.271], [3.493, 7.612, 7.547], [6.589, 4.825, 12.78], [0.441, 7.893, 5.594], [5.853, 1.203, 6.079], [0.282, 7.858, 7.236], [1.754, 5.787, 7.337], [6.083, 5.442, 6.536], [7.755, 0.722, 9.859], [5.237, 0.148, 10.407], [0.398, 6.431, 8.046], [9.341, 2.633, 6.018], [7.404, 7.593, 10.168], [3.749, 3.135, 10.493], [2.081, 8.043, 5.322], [0.166, 2.857, 6.92], [4.703, 9.292, 5.913], [3.032, 4.233, 9.568], [6.062, 10.117, 6.424], [10.09, 9.16, 5.013], [4.089, 4.115, 13.036], [6.029, 2.026, 8.54], [3.595, 6.896, 10.982], [9.2, 10.286, 5.789], [0.919, 9.377, 9.236], [1.515, 3.746, 9.148], [0.862, 8.143, 10.262], [9.614, 5.577, 7.451], [9.417, 1.374, 11.742], [3.586, 2.835, 12.132], [9.742, 2.522, 9.376], [6.267, 6.156, 7.979], [2.293, 7.913, 10.997], [4.55, 5.86, 6.07], [4.708, 1.701, 12.454], [10.116, 6.56, 5.082], [7.469, 5.895, 5.763], [5.995, 3.833, 6.54], [8.076, 2.392, 6.998], [6.251, 0.561, 9.243], [8.283, 8.023, 12.865], [9.087, 5.544, 5.874], [8.68, 1.92, 10.461], [3.85, 4.76, 8.24], [3.21, -0.111, 14.79], [5.245, 5.907, 14.73], [4.737, 7.311, 9.877], [8.522, 7.406, 11.405], [6.465, 2.39, 7.022], [8.614, 5.744, 11.398], [0.526, 6.666, 9.585], [2.53, 9.54, 13.601], [8.298, 5.032, 17.854], [8.138, 1.02, 16.596], [4.877, 0.57, 21.577], [8.369, 1.832, 23.156], [4.892, 7.514, 17.727], [1.424, 6.019, 19.464], [3.29, 3.377, 18.307], [6.615, 2.983, 23.585], [4.871, 4.714, 17.882], [6.476, 8.794, 18.271], [10.115, 4.418, 22.054], [8.746, 1.032, 14.694], [4.876, 5.82, 21.572], [10.122, 0.542, 23.53], [1.366, 0.576, 21.573], [4.871, 7.08, 23.153], [5.272, 2.207, 18.355], [10.215, 7.136, 19.373], [10.125, 8.233, 23.583], [8.372, 8.548, 21.77], [4.874, 8.547, 21.765], [6.628, 4.655, 19.887], [10.137, 7.707, 15.908], [4.87, 1.832, 23.156], [6.418, 10.002, 19.81], [4.912, 6.028, 19.46], [8.274, 7.936, 18.008], [6.735, 3.59, 18.075], [9.604, 10.358, 17.059], [1.367, 1.833, 23.155], [3.188, 7.162, 19.752], [1.366, 3.3, 21.764], [1.368, 7.083, 23.15], [6.807, 10.076, 16.558], [1.508, 4.56, 18.076], [10.041, 3.57, 18.113], [6.626, 0.542, 23.528], [4.869, 3.294, 21.761], [3.118, 5.79, 23.515], [10.122, 9.67, 22.057], [8.365, 5.826, 21.573], [3.118, 4.413, 22.051], [8.366, 3.299, 21.766], [1.361, 5.823, 21.57], [8.339, 2.315, 18.265], [3.217, 4.666, 19.945], [6.551, 7.23, 19.691], [10.28, 8.564, 17.786], [4.57, 10.004, 17.846], [3.119, 8.23, 23.581], [3.007, 1.815, 19.502], [4.71, 0.657, 19.487], [10.078, 4.681, 19.883], [6.62, 5.791, 23.529], [3.085, 9.817, 19.94], [6.619, 8.232, 23.587], [3.137, 8.559, 18.306], [6.625, 9.666, 22.059], [8.377, 0.575, 21.575], [1.277, 0.493, 19.444], [8.38, 6.273, 19.484], [6.618, 4.417, 22.056], [6.985, 2.972, 16.151], [10.117, 2.984, 23.583], [3.119, 0.541, 23.524], [8.371, 7.08, 23.157], [3.118, 2.982, 23.581], [0.2, 5.671, 13.688], [10.312, 9.751, 19.805], [1.371, 8.55, 21.759], [10.116, 5.792, 23.525], [3.122, 9.666, 22.056], [8.52, 10.398, 13.036], [2.971, 2.952, 16.394], [1.647, 7.27, 17.717], [0.236, 7.758, 13.946], [1.023, 1.224, 15.705], [2.13, 2.486, 12.585], [0.624, 1.968, 18.33], [0.264, 3.939, 12.042], [2.008, 5.353, 15.686], [2.503, 7.958, 14.057], [8.407, 5.23, 15.285], [6.301, 10.224, 12.866], [4.476, 6.598, 12.308], [5.156, 8.445, 14.981], [1.617, 9.853, 17.75], [4.881, 1.801, 15.371], [10.208, 3.68, 16.152]]}, "run_times": ["melt and quench of 2 cells with the learned potential PET-MAD, 64 runs (161 atoms): 1,936 to 6,638 s each on 4 vCPUs (AMD EPYC, Intel Xeon).", "r²SCAN relaxation, 128 runs (161 atoms): 107 to 960 s each on 16 vCPUs (AMD EPYC, Intel Xeon).", "HSE06 single point, 4 runs (161 atoms): 423 to 945 s each on 16 vCPUs (AMD EPYC, Intel Xeon)."]}